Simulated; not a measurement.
{"formula": "Rb3Mo2Br9", "space_group": "P6_3/mmc", "property": "electronic permittivity and Born charges", "method": {"name": "HSE06 perturbation theory, with the ions held, on the structure from r²SCAN+U+rVV10 (U = 2.7 eV on Mo), in its magnetic order and averaged over that order's domains", "program": "dft", "known_error": "In our tests of HSE06 on 15 magnetic insulators, beside four in which it gave no value or didn't finish, the electronic permittivity was typically 6% from the measured one, and no crystal's mean error was much over 10%, except in two compounds of Eu, whose values were 20 and 51% too high, but no tested crystal had a moment on a 4d or 5d metal."}, "notes": ["The indices and the reflectance, at normal incidence, hold well below the gap and above the vibrations, and the polarisability is by Clausius and Mossotti's relation. A single permittivity is a mean over directions, and the single index and the reflectance follow from the mean electronic permittivity. The principal indices are listed lowest first, and the birefringence is their spread.", "Tensors have x along a and y in the plane of a and b, and a Born tensor is that of the atom at its site's listed position, with a row for each direction of the field. An element's sites are numbered in the structure's order.", "The structure's stability wasn't tested in HSE06.", "The remaining notes are on the crystal's structure and ground state.", "r²SCAN+U+rVV10 can choose the wrong magnetic order, or give one to a crystal that really has none."], "caution": "Some of these results are doubtful; see the notes after them.", "structure": {"cell": {"a": 7.42, "c": 18.756}, "sites": [["Rb", "2b", 0, 0, 0.25], ["Rb", "4f", "1/3", "2/3", 0.0668], ["Mo", "4f", "1/3", "2/3", 0.6622], ["Br", "6h", 0.5013, 1.0026, 0.25], ["Br", "12k", 0.1677, 0.3354, 0.5868]], "relaxed_in": "r²SCAN+U+rVV10 (U = 2.7 eV on Mo)", "starting_structure": "a measured one from the Crystallography Open Database"}, "values": {"electronic_permittivity": 3.41, "refractive_index": 1.85, "principal_refractive_indices": [1.821, 1.821, 1.899], "birefringence": 0.078, "reflectance_below_the_gap": 0.089, "electronic_polarisability_Å3_per_formula_unit": 47.6, "electronic_permittivity_tensor": [[3.32, 0, 0], [0, 3.32, 0], [0, 0, 3.61]], "born_charges_e": [{"site": "Rb1", "mean": 1.26, "tensor": [[1.37, 0, 0], [0, 1.37, 0], [0, 0, 1.02]]}, {"site": "Rb2", "mean": 1.35, "tensor": [[1.29, 0, 0], [0, 1.29, 0], [0, 0, 1.48]]}, {"site": "Mo", "mean": 2.31, "tensor": [[2.1, 0, 0], [0, 2.1, 0], [0, 0, 2.74]]}, {"site": "Br1", "mean": -0.94, "tensor": [[-0.38, 0, 0], [0, -1.36, 0], [0, 0, -1.09]]}, {"site": "Br2", "mean": -0.96, "tensor": [[-0.59, 0, 0], [0, -1.26, -0.45], [0, -0.5, -1.03]]}]}, "ground_state": {"method": "r²SCAN+U+rVV10", "program": "dft", "energy_above_hull_meV_per_atom": 0, "magnetic_order": "antiferromagnetic"}, "notes_on_the_results": {"notes": ["Those differ slightly, which adds to the error of any difference between the runs, and can by itself fail a check.", "The field's k-mesh was a little too coarse. So HSE06's response is corrected by half of the change that PBEsol+U shows from that mesh to a converged one, since HSE06's electronic permittivity changed by about that share in our tests. Uncorrected, the mean electronic permittivity is 3.38.", "The remaining notes are on the crystal's structure and ground state.", "A U works against bonds between atoms of Mo or W, and favours moments in their place. In this crystal, atoms of Mo or W have moments, and their polyhedra share edges or faces. Not all such neighbours really bond. But if these do, their moments, their couplings and the gap may be false, and a form with shorter bonds may be more stable.", "The gap in r²SCAN+U+rVV10 may be too narrow, but a U on Mo or W can also open a gap in a crystal that is really a metal."]}, "run_times": {"this_property": ["HSE06 single point (56 atoms, 2 k-points, spin-polarised): 81 s on 16 vCPUs (Intel Xeon).", "HSE06 DFPT permittivity and Born charges with their ground state (56 atoms, 2 k-points, spin-polarised): 4.6 h on 32 vCPUs (Intel Xeon).", "PBEsol+U single point, 2 runs (56 atoms, spin-polarised): 19 s (6 k-points) and 26 s (30 k-points) on 16 vCPUs (Intel Xeon).", "PBEsol+U single point with band energies, 2 runs (56 atoms, 30 k-points, spin-polarised): 74 s (bands at 29 k-points) and 82 s (bands at 30 k-points) on 16 vCPUs (Intel Xeon).", "PBEsol+U DFPT permittivity and Born charges with their ground state (56 atoms, 2 k-points, spin-polarised): 8.3 min on 16 vCPUs (Intel Xeon).", "PBEsol+U DFPT permittivity and Born charges with their ground state (56 atoms, 12 k-points, further k-points of its own for the field's response, spin-polarised): 4.2 min on 16 vCPUs (Intel Xeon).", "Together these used 152 vCPU-hours."]}}